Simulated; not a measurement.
{"formula": "Ba2BiAlTe5", "space_group": "Cmc2_1", "property": "effective masses", "method": {"name": "r²SCAN+rVV10 without spin–orbit coupling or phonons, as the bare bands' conductivity masses, averaged over each edge's carriers at 300 K", "program": "The DFT code and BoltzTraP2 26.3.1", "known_error": "Without spin–orbit coupling, masses in compounds of Tl, Pb, Bi, Po or At can be far off, and in our tests on two lead chalcogenides were about four times the measured ones or more."}, "notes": ["A carrier's mass is the harmonic mean over directions.", "The distance to the next band is the least at one k-point, among the states within 0.1 eV of the edge.", "Spin–orbit coupling on its heavy atoms can change the masses markedly.", "Coordinates of k are in the reciprocal axes of the conventional cell.", "The remaining notes are on the crystal's structure and ground state.", "Without spin–orbit coupling, the gap in r²SCAN+rVV10 of a compound of Pb, Bi or Po can be far wider than the real one, as it is in PbTe and Bi₂Te₃.", "With spin–orbit coupling a gap in r²SCAN+rVV10 is usually too narrow, so it needn't be nearer the real one than the gap without."], "caution": "Some of these results are doubtful; see the notes after them.", "values": {"electron_mass_mₑ": 0.34, "electron_masses_by_direction_mₑ": {"along a": 0.15, "along c": 0.61, "along b": 1.2}, "electron_density_of_states_mass_mₑ": 0.44, "effective_density_of_conduction_states_at_300_K_per_cm3": 7.3e+18, "conduction_bottom_at": "Γ", "distance_to_the_next_conduction_band_eV": 0.18, "hole_mass_mₑ": 0.96, "hole_masses_by_direction_mₑ": {"along a": 0.71, "along c": 0.77, "along b": 2.3}, "hole_density_of_states_mass_mₑ": 1.8, "effective_density_of_valence_states_at_300_K_per_cm3": 6e+19, "valence_top_at": "near k = (0.21, 1, 0)", "distance_to_the_next_valence_band_eV": 0.0}, "structure": {"cell": {"a": 4.511, "b": 20.167, "c": 14.237}, "sites": [["Ba", "4a", 0, 0.116, 0], ["Ba", "4a", 0, 0.126, 0.3605], ["Bi", "4a", 0, 0.2055, 0.6579], ["Al", "4a", 0, 0.4414, 0.264], ["Te", "4a", 0, 0.0365, 0.6617], ["Te", "4a", 0, 0.2898, 0.0111], ["Te", "4a", 0, 0.3149, 0.3172], ["Te", "4a", 0, 0.3519, 0.679], ["Te", "4a", 0, 0.5042, 0.422]], "relaxed_in": "r²SCAN+rVV10", "starting_structure": "a calculated one from the Alexandria database"}, "ground_state": {"method": "r²SCAN+rVV10", "program": "dft", "energy_above_hull_meV_per_atom": 0, "magnetic_order": "none"}, "notes_on_the_results": {"notes": ["With spin–orbit coupling the conduction bottom is at a point near k = (0.01, 1, 0.25), so the electrons' masses may differ from these."]}, "run_times": {"this_property": ["r²SCAN+rVV10 single point with band energies, 6 runs (18 atoms, 20 k-points): from 44 s (bands at 26 k-points) to 4.6 min (bands at 320 k-points) on 16 vCPUs (AMD EPYC), summing to 17 min.", "r²SCAN+rVV10 single point with band energies (18 atoms, 20 k-points, bands at 1 k-point): 60 s on 4 vCPUs (AMD EPYC).", "BoltzTraP2, band interpolation and Boltzmann transport (18 atoms, 10 bands, 626 irreducible k-points): 12 s on 4 vCPUs (AMD EPYC).", "Together these used 4.5 vCPU-hours."]}}